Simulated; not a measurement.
{"formula": "Pb3O4", "space_group": "P4_2/mbc", "property": "dielectric response", "method": {"name": "r²SCAN perturbation theory, at 0 K", "program": "dft", "known_error": "In our tests of r²SCAN on salts of Pb or Bi, without spin–orbit coupling, the static permittivity was typically 17% from the measured one and up to 68% (12 crystals), and no electronic permittivity under 10 was compared with a measurement."}, "notes": ["The indices and the reflectance, at normal incidence, hold well below the gap and above the vibrations, and the polarisability is by Clausius and Mossotti's relation. A single permittivity is a mean over directions, and the single index and the reflectance follow from the mean electronic permittivity. The principal indices are listed lowest first, and the birefringence is their spread.", "Tensors have x along a and y in the plane of a and b, and a Born tensor is that of the atom at its site's listed position, with a row for each direction of the field. An element's sites are numbered in the structure's order.", "The listed frequencies are harmonic, at Γ and transverse, with each degenerate set given once. Stability away from Γ wasn't calculated.", "The remaining notes are on the crystal's structure and ground state.", "The gap in r²SCAN is typically 20 to 30% too narrow, by our tests."], "structure": {"cell": {"a": 8.903, "c": 6.629}, "sites": [["Pb", "4d", 0, 0.5, 0.25], ["Pb", "8h", 0.1453, 0.1641, 0], ["O", "8g", 0.329, 0.829, 0.25], ["O", "8h", 0.0946, 0.6341, 0]], "relaxed_in": "r²SCAN", "starting_structure": "a measured one from the Crystallography Open Database"}, "values": {"static_permittivity": 15.6, "electronic_permittivity": 5.26, "ionic_permittivity": 10.4, "refractive_index": 2.29, "principal_refractive_indices": [2.284, 2.284, 2.314], "birefringence": 0.03, "reflectance_below_the_gap": 0.154, "electronic_polarisability_Å3_per_formula_unit": 18.4, "static_permittivity_tensor": [[16.2, 0, 0], [0, 16.2, 0], [0, 0, 14.4]], "electronic_permittivity_tensor": [[5.22, 0, 0], [0, 5.22, 0], [0, 0, 5.35]], "born_charges_e": [{"site": "Pb1", "mean": 4.07, "tensor": [[3.66, -0.27, 0], [-0.27, 3.66, 0], [0, 0, 4.88]]}, {"site": "Pb2", "mean": 2.85, "tensor": [[2.99, -0.79, 0], [-0.82, 2.74, 0], [0, 0, 2.82]]}, {"site": "O1", "mean": -2.4, "tensor": [[-2.16, -0.4, 0.73], [-0.4, -2.16, -0.73], [0.93, -0.93, -2.88]]}, {"site": "O2", "mean": -2.49, "tensor": [[-3.33, -0.16, 0], [-0.58, -1.73, 0], [0, 0, -2.39]]}], "infrared_active_frequencies_cm-1": [54, 56, 71, 84, 111, 122, 150, 203, 271, 308, 351, 375, 410, 453, 505, 519], "permittivity_that_each_adds": [0.44, 2.22, 0.24, 0.34, 0.01, 0.98, 1.04, 0.01, 1.17, 0.77, 1.41, 0.22, 0.93, 0.39, 0.09, 0.09], "other_optical_frequencies_cm-1": [33, 42, 49, 54, 65, 71, 73, 74, 75, 83, 85, 110, 114, 115, 115, 121, 126, 155, 157, 161, 219, 222, 232, 252, 309, 312, 313, 325, 350, 381, 391, 391, 434, 453, 454, 468, 469, 474, 500, 514, 528, 542, 546, 561], "highest_polar_longitudinal_frequency_cm-1": 554}, "measured": ["The measured highest Raman-active phonon that isn't an LO mode is 548 cm⁻¹, at room temperature, by Raman spectroscopy (Li et al., Materials, 2024).", "A measured frequency includes anharmonicity, which a harmonic one leaves out, and a mode that the measurement doesn't see can lie higher.", "Measured: highest zone-centre phonon 548 cm⁻¹ (minium, powder, 295 K, micro-Raman).", "Measured: refractive index 2.5.", "Measured: refractive index 2.42 (at 589 nm).", "Measured: refractive index 2.42 (at 671 nm, mineralogical index in lithium light).", "Measured: size of the birefringence 0.01 (tetragonal, at 589 nm).", "Measured: static permittivity 20 (powder, 300 K, dielectric measurement).", "Measured: static permittivity 17.8."], "ground_state": {"method": "r²SCAN", "program": "dft", "energy_above_hull_meV_per_atom": 0, "magnetic_order": "none"}, "notes_on_the_results": {"notes": ["Of the 10.4 that the ions add to the mean permittivity, 2.22 comes from the vibration at 56 cm⁻¹ (kinetic energy 94% Pb), 1.41 from that at 351 cm⁻¹ (91% O) and 1.17 from that at 271 cm⁻¹ (88% O and 12% Pb). The lowest vibration that adds 0.1 or more is at 54 cm⁻¹ (92% Pb), and adds 0.44. The polar vibrations' mean frequency, weighted by what each adds and taken over inverse squares, is 97 cm⁻¹.", "The lowest optical vibration's kinetic energy is 86% Pb and 14% O, and the highest one's 97% O.", "The structure's symmetry forbids piezoelectricity.", "The remaining notes are on the crystal's structure and ground state.", "The crystal's relaxation began in space group Pbam with 28 atoms in the primitive cell, and ended within 0.03 Å of the higher symmetry of space group P4_2/mbc."]}, "run_times": {"this_property": ["r²SCAN DFPT Γ-point phonons, permittivity and Born charges with their ground state (28 atoms, 36 k-points, 288-point k-mesh for the field's response in a reduced basis): 43 min on 16 vCPUs (Intel Xeon)."]}}